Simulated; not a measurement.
{"formula": "MgHg2Cd2Te5", "space_group": "I-4m2", "property": "point defect", "of": {"defect": "Te vacancy", "site": ["Te", "2c", 0, 0.5, 0.25]}, "method": {"name": "DD-RSH-CAM supercell at one k-point, with the atoms held where r²SCAN+rVV10 left them after a search in PBEsol, and corrected for its size", "program": "VASP 6.6.1, with our DFT code for the band gap and the permittivities, and pydefect 0.10.1 for the correction", "known_error": "Seven anion vacancies' levels were 0.2 eV from measured ones on average."}, "notes": ["Charges from +2 to −2 were calculated, in a supercell of 50 atoms whose images lie 10.3 Å apart. There, at one mean-value k-point, away from Γ, VASP relaxed 16 defect structures with PBEsol, and then, with r²SCAN+rVV10, the best at each charge that the defect held. A relaxation stops, often at its first step in the second functional, once it is predicted to gain under 4 meV more in the first or 8 meV in the second, and that gain is counted. One that runs out of steps may have up to 50 meV left. The size correction (after Kumagai and Oba) uses a static permittivity taken as 12.0 to 14.0 by axis. In our DFT code's perturbation theory with r²SCAN a polar vibration is too near zero in frequency to fix the permittivity, and that vibration is taken as real and very soft. Of three sites it is on the one that is lowest at a charge of +2, by 0.33 and 0.96 eV in PBEsol. Its other charges were started only there, and on another site its levels may differ.", "Only the nearest neighbours are listed, so longer bonds may be left out.", "The remaining notes are on the crystal's structure and ground state.", "The ground state's two gaps alone don't show whether spin–orbit coupling has inverted the bands.", "Without spin–orbit coupling, a narrow gap in r²SCAN+rVV10 of a compound of Sb, Te, Hg or Tl can be too wide as well as too narrow.", "With spin–orbit coupling a gap in r²SCAN+rVV10 is usually too narrow, unless the bands are inverted, so it needn't be nearer the real one than the gap without."], "caution": "Some of these results are doubtful; see the notes after them.", "values": {"host_band_gap_eV": 1.38, "stable_charges": [2, 0, -2], "transition_levels": [{"charges": "+2/0", "above_valence_band_eV": 0.81, "below_conduction_band_eV": 0.57}, {"charges": "0/-2", "above_valence_band_eV": 1.34, "below_conduction_band_eV": 0.04}]}, "structure": {"cell": {"a": 4.606, "c": 32.434}, "sites": [["Mg", "2a", 0, 0, 0], ["Hg", "4e", 0, 0, 0.1997], ["Cd", "4e", 0, 0, 0.401], ["Te", "2c", 0, 0.5, 0.25], ["Te", "4f", 0, 0.5, 0.0484], ["Te", "4f", 0, 0.5, 0.6491]], "relaxed_in": "r²SCAN+rVV10", "starting_structure": "a calculated one, made by putting other elements into a structure from the Materials Project or the Crystallography Open Database and relaxing it with the learned potential PET-OMat"}, "ground_state": {"method": "r²SCAN+rVV10", "program": "our DFT code", "energy_above_hull_meV_per_atom": 4, "magnetic_order": "none"}, "notes_on_the_results": {"notes": ["VASP then ran DD-RSH-CAM on five of the defect's structures and on the perfect cell, with the atoms held. Those are the states that were stable in r²SCAN or might become so, and the hybrid hasn't tested any other charge. The valence-band top is the perfect cell's highest level, moved by r²SCAN's step from its k-point to the true top, and the gap of 1.4 eV is DD-RSH-CAM's by our DFT code. These values leave out spin–orbit coupling, which narrows the ground state's gap by 0.23 eV. DD-RSH-CAM's share of exact exchange falls from 100% at short range to 11% at long range, which is the inverse of the crystal's electronic permittivity, and is half way between at 0.4 Å.", "As the Fermi level rises through the gap, the defect's charge goes from +2 to 0, then −2. (+2/0) lies 0.81 eV above the valence-band top and 0.57 eV below the conduction-band bottom. It takes more than one electron at once (negative U), and there the charge +1 lies 0.54 eV higher by a hydrogen-like estimate. (0/−2) lies 1.34 eV above the valence-band top and 0.04 eV below the conduction-band bottom. It takes more than one electron at once (negative U), and there the charge −1 lies 0.35 eV higher.", "Counting from the valence-band top, the study from r²SCAN+rVV10's energies, in HSE06's gap of 1.0 eV, has (+2/0) at 0.49 eV; (0/−2) at 0.96 eV. That puts (+2/0) 0.56 eV and (0/−2) 0.09 eV below HSE06's conduction-band bottom.", "At a charge of +2, its 4 nearest Hg (at first 2.82 Å away) move about 0.7 Å outwards. At a charge of 0, one Hg atom nearby moves 1.2 Å towards the site, and then has 1 Hg at 2.72 Å and 3 Te at 3.07 to 3.12 Å, while 3 other Hg atoms move 0.6 to 0.9 Å. At a charge of −2, one Hg atom nearby moves 1.9 Å towards the site, and then has 2 Hg at 2.86 to 3.12 Å and 2 Te at 3.25 Å, while one other Hg atom moves 1.7 Å towards the site.", "That near the conduction-band bottom, and at so high a charge, (0/−2) may not lie in the gap at all, given the error of the correction for the cell's size."]}, "run_times": {"this_property": ["Our DFT code, r²SCAN DFPT permittivity and Born charges with their ground state (10 atoms, 128 k-points, further k-points of its own for the field's response): 2.3 min on 4 vCPUs (AMD EPYC 9R45).", "Our DFT code, RPA@r²SCAN dielectric matrix at one q-point with its ground state (10 atoms, 9 k-points, 1,435 empty bands, 150 eV screening cutoff): 2.3 min on 16 vCPUs (Intel Xeon).", "Our DFT code, DD-RSH-CAM single point (10 atoms, 49 k-points): 2.8 min on 16 vCPUs (AMD EPYC).", "Our DFT code, r²SCAN single point, 2 runs (10 atoms): 11 s (25 k-points) and 16 s (128 k-points) on 4 vCPUs (Intel Xeon 6975P-C).", "Our DFT code, r²SCAN single point with band energies (10 atoms, 81 k-points, bands at 53 k-points): 14 s on 16 vCPUs (Intel Xeon).", "Our DFT code, r²SCAN single point with band energies, 2 runs (10 atoms, 81 k-points): 10 s (bands at 4 k-points) and 18 s (bands at 3 k-points) on 4 vCPUs (Intel Xeon 6975P-C).", "Our DFT code, HSE06 single point (10 atoms, 49 k-points): 92 s on 16 vCPUs (AMD EPYC).", "Our DFT code, r²SCAN DFPT Γ-point phonons, permittivity and Born charges with their ground state (10 atoms, 128 k-points, further k-points of its own for the field's response): 8 s on one H100 GPU.", "pydefect, finite-size charge corrections, 20 runs: 2 to 3 s each on 4 vCPUs (AMD EPYC), summing to 52 s.", "Its runs, timed or not, include those on the perfect crystal, and the semilocal search for the defect's structures."]}}